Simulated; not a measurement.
{"formula": "BaCuSn3", "space_group": "I4mm", "property": "plasma frequency and Fermi velocity", "method": {"name": "r²SCAN", "program": "The DFT code and BoltzTraP2 26.3.1", "known_error": "In our tests on 28 metals, its plasma frequencies missed the measured ones by 13% in the median and were mostly too high, most of all in the magnets Fe and FeSn, at 1.7 and 2.6 times the measured."}, "notes": ["BoltzTraP2 interpolated the bands from 380 irreducible k-points. The sums over the Fermi surface are at 300 K, without spin–orbit coupling. The plasma frequency is Drude's, unscreened. All electrons are taken to have one mean free path λ, which isn't calculated. Correlations that make electrons heavier are left out."], "values": {"plasma_frequency_eV": 4.69, "rms_fermi_velocity_1e5_m_per_s": 9.49, "resistivity_times_mean_free_path_1e-16_ohm_m2": 23.1, "lowest_plasma_frequency_eV": 2.14, "highest_plasma_frequency_eV": 5.54, "resistivity_times_mean_free_path_along_best_axis_1e-16_ohm_m2": 17.0, "resistivity_times_mean_free_path_along_worst_axis_1e-16_ohm_m2": 80.8}, "structure": {"cell": {"a": 4.943, "c": 11.015}, "sites": [["Ba", "2a", 0, 0, 0], ["Cu", "2a", 0, 0, 0.3511], ["Sn", "2a", 0, 0, 0.5904], ["Sn", "4b", 0, 0.5, 0.2518]], "relaxed_in": "r²SCAN", "starting_structure": "a calculated one from the Open Quantum Materials Database"}, "ground_state": {"method": "r²SCAN", "program": "dft", "energy_above_hull_meV_per_atom": 0, "magnetic_order": "none"}, "notes_on_the_results": {"notes": ["The plasma frequency is 5.54 eV in the ab plane and 2.14 along c, with a root mean square of 4.69. On their own k-mesh, these sums have 0.25 states per eV and atom at the Fermi level.", "The resistivity times λ is 17.0 × 10⁻¹⁶ Ω m² in the ab plane and 80.8 along c, with a harmonic mean of 23.1."]}, "run_times": {"this_property": ["r²SCAN single point with band energies, 2 runs (5 atoms, 400 k-points): 29 s (bands at 66 k-points) and 34 s (bands at 153 k-points) on 4 vCPUs (AMD EPYC).", "r²SCAN single point with band energies, 3 runs (5 atoms, 400 k-points): from 15 s (bands at 320 k-points) to 21 s (bands at 380 k-points) on 16 vCPUs (AMD EPYC), summing to 56 s.", "BoltzTraP2, band interpolation and Boltzmann transport, 3 runs (5 atoms): from 11 s (4 bands, 66 irreducible k-points) to 15 s (4 bands, 380 irreducible k-points) on 4 vCPUs (AMD EPYC), summing to 40 s.", "Together these used 22 vCPU-minutes."]}}